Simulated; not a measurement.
{"formula": "Sr2SnO4", "space_group": "Cmce", "property": "electronic permittivity and Born charges", "method": {"name": "HSE06 perturbation theory, with the ions held, on the structure from r²SCAN", "program": "dft", "known_error": "In our tests of HSE06 on 19 crystals without moments, the electronic permittivity was typically 2% from the measured one, and at worst 35% too low."}, "notes": ["The indices and the reflectance, at normal incidence, hold well below the gap and above the vibrations, and the polarisability is by Clausius and Mossotti's relation. A single permittivity is a mean over directions, and the single index and the reflectance follow from the mean electronic permittivity. The principal indices are listed lowest first, and the birefringence is their spread.", "Tensors have x along a and y in the plane of a and b, and a Born tensor is that of the atom at its site's listed position, with a row for each direction of the field. An element's sites are numbered in the structure's order.", "The structure's stability wasn't tested in HSE06.", "The values leave out spin–orbit coupling.", "The remaining notes are on the crystal's structure and ground state.", "The gap in r²SCAN is typically 20 to 30% too narrow, by our tests."], "structure": {"cell": {"a": 5.718, "b": 12.535, "c": 5.807}, "sites": [["Sr", "8f", 0, 0.1469, 0.4873], ["Sn", "4a", 0, 0, 0], ["O", "8e", 0.25, 0.4833, 0.25], ["O", "8f", 0, 0.1628, 0.0468]], "relaxed_in": "r²SCAN", "starting_structure": "a calculated one from the Materials Project"}, "values": {"electronic_permittivity": 3.49, "refractive_index": 1.87, "principal_refractive_indices": [1.859, 1.873, 1.876], "birefringence": 0.018, "reflectance_below_the_gap": 0.092, "electronic_polarisability_Å3_per_formula_unit": 11.3, "electronic_permittivity_tensor": [[3.46, 0, 0], [0, 3.52, 0], [0, 0, 3.51]], "born_charges_e": [{"site": "Sr", "mean": 2.45, "tensor": [[2.33, 0, 0], [0, 2.62, 0.01], [0, -0.03, 2.4]]}, {"site": "Sn", "mean": 4.1, "tensor": [[4.26, 0, 0], [0, 3.67, 0.2], [0, -0.06, 4.36]]}, {"site": "O1", "mean": -2.28, "tensor": [[-2.54, 0, 0.68], [0, -1.7, 0], [0.64, 0, -2.61]]}, {"site": "O2", "mean": -2.22, "tensor": [[-1.93, 0, 0], [0, -2.76, 0.02], [0, -0.01, -1.97]]}]}, "ground_state": {"method": "r²SCAN", "program": "dft", "energy_above_hull_meV_per_atom": 0, "magnetic_order": "none"}, "run_times": {"this_property": ["HSE06 single point (14 atoms, 3×3×3 k-mesh): 32 s on 16 vCPUs (AMD EPYC).", "HSE06 DFPT permittivity and Born charges with their ground state, 2 runs (14 atoms): 6.3 min (3×3×3 k-mesh) and 7.6 min (48 k-points) on 16 vCPUs (AMD EPYC).", "Together these used 3.9 vCPU-hours."]}}